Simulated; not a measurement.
{"formula": "ZrS3", "space_group": "P2_1/m", "property": "self-trapping of a carrier as a small polaron", "of": {"carrier": "hole"}, "method": {"name": "r²SCAN+rVV10 supercell at one k-point, searched from several distortions in PBEsol, with the carrier's self-interaction avoided by taking its energy from an orbital of the distorted, neutral cell and its forces from a run with a twentieth of it, and corrected for the cell's size", "program": "VASP 6.6.1, with our DFT code for the permittivities, and pydefect 0.10.1 for the correction", "known_error": "In 34 cases in oxides and halides, of which only three were free holes, it agreed with measurement on whether a carrier traps itself."}, "notes": ["The remaining notes are on the crystal's structure and ground state.", "The gap in r²SCAN+rVV10 is typically 20 to 30% too narrow, by our tests."], "caution": "Some of these results are doubtful; see the notes after them.", "values": {"trapping_energy_eV": 0.0}, "structure": {"cell": {"a": 5.147, "b": 3.637, "c": 9.014, "beta": 97.38}, "sites": [["Zr", "2e", 0.2153, 0.25, 0.3453], ["S", "2e", 0.0274, 0.25, 0.8285], ["S", "2e", 0.626, 0.25, 0.8317], ["S", "2e", 0.7375, 0.25, 0.4456]], "relaxed_in": "r²SCAN+rVV10", "starting_structure": "a calculated one from the Materials Project"}, "ground_state": {"method": "r²SCAN+rVV10", "program": "our DFT code", "energy_above_hull_meV_per_atom": 0, "magnetic_order": "none"}, "notes_on_the_results": {"notes": ["The supercell has 48 atoms, and its images lie 9.8 Å apart. In that cell, at one mean-value k-point, away from Γ, VASP relaxed six starting distortions with PBEsol, and then with r²SCAN+rVV10 the lowest that stayed localised and the likeliest that didn't. In r²SCAN+rVV10, at that k-point, the undistorted cell's highest filled orbital is 83% on S and 17% on Zr, counting only what lies within spheres about the atoms.", "No self-trapped hole was found. Held on and around one S (one with 1 S and 2 Zr neighbours), it costs 0.08 eV more than a free hole at the valence-band top, and is on the verge of spreading out. So the trapping energy is given as 0, though that cost is within this method's error. A large polaron, wider than the cell, isn't ruled out.", "A starting distortion around a single atom was calculated for S, and for no other element. A lower state may have been missed, since the starting structures covered not the site of Zr."]}, "run_times": {"this_property": ["Our DFT code, r²SCAN single point, 2 runs (8 atoms): 8 s (60 k-points) and 21 s (210 k-points) on 4 vCPUs (Intel Xeon).", "Our DFT code, r²SCAN single point with band energies, 3 runs (8 atoms, 60 k-points): from 9 s (bands at 125 k-points) to 17 s (bands at 38 k-points) on 4 vCPUs (Intel Xeon), summing to 38 s.", "Our DFT code, r²SCAN DFPT Γ-point phonons, permittivity and Born charges with their ground state (8 atoms, 96 k-points, 96-point k-mesh for the density and further k-points of its own for the field's response): 16 s on 16 vCPUs (AMD EPYC).", "pydefect, finite-size charge corrections, 6 runs: 2 to 4 s each on 4 vCPUs, summing to 21 s."]}}